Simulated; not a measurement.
{"formula": "MnFe2", "space_group": "I4/mmm", "property": "relaxed structure and formation energy", "method": {"name": "r²SCAN", "program": "dft", "known_error": "On magnetic metals in our tests, it missed measured formation enthalpies by 0.08 eV per atom and volumes by 2% on average. Its competing phases and elements may have used any of our builds. Put on one zero, their energies agreed within 0.13 meV per atom in nine of ten, but about one magnetic run in fifty ended in another state."}, "notes": ["A learned potential took the relaxation's first steps, and DFT finished it. No distortion of lower symmetry was looked for, except any that an order of spins or orbitals brings, so the crystal may be unstable against one.", "The hull is built from a list of measured and predicted phases of these elements, in the same method. Most of those were relaxed by a learned potential and then loosely by DFT, which in a few left the potential's cell as it was.", "In our tests the cohesive energies of 22 transition metals missed by 0.4 eV per atom on average, and a compound carries its elements' errors in proportion.", "The states at the Fermi level are averaged over about 0.1 eV.", "The formation energy is relative to antiferromagnetic δ-Mn (lower in r²SCAN than its usual form) and ferromagnetic bcc Fe.", "r²SCAN puts the magnetic metals Cr, Fe and Co too low in energy beside many of their compounds, so one that has been made can seem unstable, most of all where that element is among its competing phases. In our tests, the formation energies of CoSb, Co₂P, Zr₂Co, HfCo₂, FeGe, FeSi and Cr₃Si lay about 0.1 to 0.2 eV per atom above measured ones, but those of Pt's alloys with Cr or Fe (CrPt₃, FePt, FePt₃ and Fe₃Pt) lay about as far below.", "r²SCAN can give a metal moments that are too large, or that the real one lacks, and can choose the wrong order.", "r²SCAN's large moments on Mn made several metals' volumes over 5% too large in our tests."], "caution": "Some of these results are doubtful; see the notes after them.", "values": {"formation_energy_eV_per_atom": 0.101, "energy_above_hull_meV_per_atom": 101, "cohesive_energy_eV_per_atom": 4.09, "band_gap_eV": 0.0, "states_at_fermi_level_per_eV_per_atom": 0.58, "unenhanced_sommerfeld_coefficient_mJ_per_K2_per_mol_of_atoms": 1.36, "density_g_per_cm3": 7.53, "volume_Å3_per_atom": 12.25, "magnetic_order": "antiferromagnetic", "kind_of_order_is_decided_in_this_method": true, "net_moment_μB_per_formula_unit": 0.0, "dimensions_of_bonding": 3, "is_polar": false, "nearest_neighbours_Å": {"Fe–Fe": 2.46, "Mn–Fe": 2.55}, "neighbours": {"Mn": "10 Fe (8 at 2.55 and 2 at 2.78 Å) and 4 Mn at 2.94 Å", "Fe": "9 Fe (4 at 2.46 and 5 at 2.94 Å) and 5 Mn (4 at 2.55 and 1 at 2.78 Å)"}, "lowest_mixture_of_other_formulas": [{"formula": "Fe", "share_of_atoms": 0.667}, {"formula": "Mn", "share_of_atoms": 0.333}], "energy_above_that_mixture_meV_per_atom": 101}, "structure": {"cell": {"a": 2.94, "c": 8.5}, "sites": [["Mn", "2a", 0, 0, 0], ["Fe", "4e", 0, 0, 0.3272]], "relaxed_in": "r²SCAN", "before_relaxation": {"source": "a calculated one from the Alexandria database", "space_group": "Cmcm", "cell": {"a": 7.418, "b": 4.284, "c": 3.909}, "sites": [["Mn", "4c", 0, 0.1682, 0.25], ["Fe", "8g", 0.1677, 0.6656, 0.25]]}}, "notes_on_the_results": {"notes": ["The crystal's relaxation began in space group Cmcm with 6 atoms in the primitive cell, and ended within 0.03 Å of the higher symmetry of space group I4/mmm.", "Another structure of this formula, one from Alexandria in space group Cmcm, lies 60 meV per atom above the crystal.", "Against the structure on which the magnetic orders were first compared, the lowest one's relaxation strains the crystal by up to 3.1% and shifts atoms by up to 0.09 Å."]}, "run_times": {"relaxation_and_ground_state": ["The learned potential PET-OMat, first guess at the structure, which DFT may not use (6 atoms): 7 s on 4 vCPUs (Intel Xeon).", "r²SCAN single point, 21 runs (6 atoms, spin-polarised): from 11 s (160 k-points) to 62 s (640 k-points, light settings) on 4 vCPUs (AMD EPYC), summing to 9.0 min.", "r²SCAN single point, 13 runs (12 atoms, spin-polarised): from 8 s (320 k-points, light settings) to 16 s (378 k-points, light settings) on 16 vCPUs (AMD EPYC), summing to 2.5 min.", "r²SCAN relaxation, 7 runs (spin-polarised): from 7 s (6 atoms, 540 k-points, 4 steps) to 36 s (6 atoms, 600 k-points, 16 steps) on 16 vCPUs (AMD EPYC), summing to 2.5 min.", "r²SCAN single point (12 atoms, 320 k-points, spin-polarised, light settings): 28 s on 16 vCPUs (AMD EPYC).", "r²SCAN single point with band energies (6 atoms, 1,152 k-points, bands at 288 k-points, spin-polarised): 14 s on 16 vCPUs (AMD EPYC).", "Together these used 2.1 vCPU-hours."]}}